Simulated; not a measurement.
{"formula": "KRhF6", "space_group": "R-3", "property": "relaxed structure and formation energy", "method": {"name": "r²SCAN", "program": "dft", "known_error": "On oxides and halides in our tests, it missed measured formation enthalpies by 0.07 eV per atom and volumes by 1% on average. Its competing phases and elements may have used one too. Put on one zero, their energies agreed within 0.13 meV per atom in nine of ten, but about one magnetic run in fifty ended in another state."}, "notes": ["A learned potential took the relaxation's first steps, and DFT finished it. No distortion of lower symmetry was looked for, except any that an order of spins or orbitals brings, so the crystal may be unstable against one.", "The hull is built from a list of measured and predicted phases of these elements, in the same method. Most of those were relaxed by a learned potential and then loosely by DFT, which in a few left the potential's cell as it was.", "In our tests the cohesive energies of 22 transition metals missed by 0.4 eV per atom on average, and a compound carries its elements' errors in proportion.", "The formation energy is relative to bcc K, fcc Rh and F₂ molecules.", "Our list of phases has no other structure of this formula, so none was compared.", "Its gap is called direct or indirect in the zone of the magnetic cell, which is twice as large as the crystal's primitive cell and folds its bands.", "The calculation leaves out spin–orbit coupling, which is strong on Rh, and can change or remove the moments, and with them the order and any gap.", "r²SCAN can choose the wrong magnetic order, or give one to a crystal that really has none."], "caution": "Some of these results are doubtful; see the notes after them.", "values": {"formation_energy_eV_per_atom": -2.066, "energy_above_hull_meV_per_atom": 0, "cohesive_energy_eV_per_atom": 3.51, "band_gap_eV": 0.38, "gap_is_direct": false, "least_direct_gap_eV": 0.42, "density_g_per_cm3": 3.71, "volume_Å3_per_atom": 14.33, "magnetic_order": "antiferromagnetic", "kind_of_order_is_decided_in_this_method": true, "net_moment_μB_per_formula_unit": 0.0, "dimensions_of_bonding": 3, "is_polar": false, "nearest_neighbours_Å": {"Rh–F": 1.87, "K–F": 2.83}, "neighbours": {"K": "12 F (6 at 2.83 and 6 at 2.95 Å) [KF₁₂ cuboctahedron]", "Rh": "6 F at 1.87 Å [RhF₆ octahedron]", "F": "1 Rh at 1.87 Å and 2 K at 2.83 and 2.95 Å"}, "shortest_distances_of_other_pairs_Å": {"K–Rh": 3.62}, "lowest_mixture_of_other_formulas": [{"formula": "K2RhF6", "space_group": "P-3m1", "share_of_atoms": 0.562, "formation_energy_eV_per_atom": -2.457, "structure_is_from": "the Materials Project"}, {"formula": "RhF6", "space_group": "Pnma", "share_of_atoms": 0.438, "formation_energy_eV_per_atom": -1.424, "structure_is_from": "the Materials Project"}], "energy_above_that_mixture_meV_per_atom": -61}, "structure": {"cell": {"a": 7.405, "c": 7.244}, "sites": [["K", "3a", 0, 0, 0], ["Rh", "3b", 0, 0, 0.5], ["F", "18f", 0.0639, 0.2288, 0.651]], "relaxed_in": "r²SCAN", "before_relaxation": {"source": "a calculated one from the Materials Project", "space_group": "R-3", "cell": {"a": 7.391, "c": 7.168}, "sites": [["K", "3a", 0, 0, 0], ["Rh", "3b", 0, 0, 0.5], ["F", "18f", 0.0663, 0.231, 0.6521]]}}, "notes_on_the_results": {"notes": ["In its magnetic order, a distortion strains the crystal by up to 1.1% and shifts atoms by up to 0.03 Å, which is averaged out in the structure that is given.", "Without a U, the gap in r²SCAN of a compound with moments on an open d shell can be several times too narrow."]}, "run_times": {"relaxation_and_ground_state": ["r²SCAN single point, 8 runs: from 7 s (8 atoms, 100 k-points, spin-polarised) to 16 s (8 atoms, 432 k-points, spin-polarised) on 4 vCPUs (AMD EPYC), summing to 82 s.", "r²SCAN single point, 8 runs (spin-polarised): from 6 s (32 atoms, 49 k-points, light settings) to 23 s (16 atoms, 160 k-points) on 16 vCPUs (AMD EPYC), summing to 98 s.", "r²SCAN relaxation, 2 runs (spin-polarised): 7 s (8 atoms, 160 k-points, 7 steps) and 31 s (16 atoms, 80 k-points, 14 steps) on 16 vCPUs (AMD EPYC).", "r²SCAN single point with band energies, 2 runs (16 atoms, 160 k-points, spin-polarised): 19 s (bands at 74 k-points) and 53 s (bands at 302 k-points) on 16 vCPUs (AMD EPYC).", "Together these used 61 vCPU-minutes."]}}